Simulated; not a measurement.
{"formula": "In3O3N", "space_group": "Ima2", "property": "relaxed structure and formation energy", "method": {"name": "r²SCAN", "program": "dft", "known_error": "On oxides and halides in our tests, it missed measured formation enthalpies by 0.07 eV per atom and volumes by 1% on average. Its competing phases and elements may have used any of our builds. Put on one zero, their energies agreed within 0.13 meV per atom in nine of ten, but about one magnetic run in fifty ended in another state."}, "notes": ["A learned potential took the relaxation's first steps, and DFT finished it. No distortion of lower symmetry was looked for, except any that an order of spins or orbitals brings, so the crystal may be unstable against one.", "The hull is built from a list of measured and predicted phases of these elements, in the same method. Most of those were relaxed by a learned potential and then loosely by DFT, which in a few left the potential's cell as it was.", "A label such as In1 counts that element's sites, in the structure's order.", "The formation energy is relative to tetragonal In, O₂ molecules and N₂ molecules.", "The relaxed crystal is itself among the listed phases, one from the Materials Project."], "caution": "Some of these results are doubtful; see the notes after them.", "structure": {"cell": {"a": 6.48, "b": 9.129, "c": 6.505}, "sites": [["In", "4a", 0, 0, 0], ["In", "4b", 0.25, 0.1161, 0.4782], ["In", "4b", 0.25, 0.7467, 0.7425], ["O", "4b", 0.25, 0.5125, 0.2551], ["O", "8c", 0.0137, 0.7458, 0.489], ["N", "4b", 0.25, 0.5135, 0.7159]], "relaxed_in": "r²SCAN", "before_relaxation": {"source": "a calculated one from the Materials Project", "space_group": "Ima2", "cell": {"a": 6.563, "b": 9.256, "c": 6.597}, "sites": [["In", "4a", 0, 0, 0], ["In", "4b", 0.25, 0.116, 0.4793], ["In", "4b", 0.25, 0.7471, 0.7424], ["O", "4b", 0.25, 0.5117, 0.2573], ["O", "8c", 0.0122, 0.7457, 0.4904], ["N", "4b", 0.25, 0.5139, 0.7177]]}}, "values": {"formation_energy_eV_per_atom": -1.287, "energy_above_hull_meV_per_atom": 63, "cohesive_energy_eV_per_atom": 4.22, "band_gap_eV": 0.0, "states_at_fermi_level_per_eV_per_atom": 0.012, "unenhanced_sommerfeld_coefficient_mJ_per_K2_per_mol_of_atoms": 0.03, "density_g_per_cm3": 7.02, "volume_Å3_per_atom": 13.74, "magnetic_order": "none", "dimensions_of_bonding": 3, "is_polar": true, "nearest_neighbours_Å": {"In–N": 2.08, "In–O": 2.12}, "neighbours": {"In1": "2 N at 2.15 Å and 4 O (2 at 2.25 and 2 at 2.27 Å) [InN₂O₄ octahedron, angles 84 to 98°]", "In2": "1 N at 2.08 Å and 3 O (2 at 2.12 and 1 at 2.15 Å) [InNO₃ tetrahedron]", "In3": "1 N at 2.14 Å and 5 O (1 at 2.20, 2 at 2.22 and 2 at 2.25 Å) [InNO₅ octahedron, angles 86 to 95°]", "O1": "4 In (1 at 2.15, 1 at 2.20 and 2 at 2.27 Å)", "O2": "4 In (1 at 2.12, 1 at 2.22 and 2 at 2.25 Å)", "N": "4 In (1 at 2.08, 1 at 2.14 and 2 at 2.15 Å)"}, "shortest_distances_of_other_pairs_Å": {"In–In": 3.19}, "lowest_mixture_of_other_formulas": [{"formula": "In2O3", "space_group": "Ia-3", "share_of_atoms": 0.714, "formation_energy_eV_per_atom": -1.851, "structure_is_from": "the Materials Project"}, {"formula": "InN", "space_group": "P6_3mc", "share_of_atoms": 0.286, "formation_energy_eV_per_atom": -0.1, "structure_is_from": "the Materials Project"}], "energy_above_that_mixture_meV_per_atom": 63}, "notes_on_the_results": {"notes": ["The states at the Fermi level are averaged over about 0.1 eV. The mesh of k-points doesn't resolve so few, so they and the Sommerfeld coefficient are only rough.", "Through its 4 O and 2 N, In1 shares edges with 6 In, and corners with 6 In (In–N/O–In 120 to 124°). Through its 3 O and 1 N, In2 shares corners with 12 In (In–N/O–In 120 to 125°). Through its 5 O and 1 N, In3 shares edges with 6 In, and corners with 6 In (In–N/O–In 120 to 125°).", "Another structure of this formula, one from the Materials Project in space group R-3m, lies 22 meV per atom below the crystal. That structure has a formation energy of −1.309 eV per atom and 13.7 Å³ per atom, and is listed with 14 atoms in its primitive cell. On its own mesh of k-points, that structure's gap is 0.6 eV in r²SCAN (a full calculation, which looks between those k-points, may find it up to 1 eV narrower, or closed).", "No moments survive from a start with parallel spins.", "Any gap is under 0.05 eV, as the valence and conduction bands touch or nearly do.", "Its bands, in r²SCAN, touch or overlap only slightly, and that functional can close a real gap."]}, "run_times": {"relaxation_and_ground_state": ["The learned potential PET-MAD, first guess at the structure, which DFT may not use (14 atoms): 11 s on 4 vCPUs (Intel Xeon).", "r²SCAN single point, 2 runs (14 atoms): 13 s (192 k-points, light settings) and 19 s (48 k-points, spin-polarised) on 4 vCPUs (AMD EPYC).", "r²SCAN single point, 2 runs (14 atoms): 9 s (192 k-points, spin-polarised, light settings) and 11 s (8×8×8 k-mesh) on 16 vCPUs (AMD EPYC).", "r²SCAN relaxation (14 atoms, 192 k-points, 5 steps): 13 s on 16 vCPUs (AMD EPYC).", "r²SCAN single point with band energies, 2 runs (14 atoms, 6×6×6 k-mesh): 15 s (bands at 177 k-points) and 22 s (bands at 622 k-points) on 16 vCPUs (AMD EPYC).", "r²SCAN single point with band energies, 2 runs (14 atoms, 6×6×6 k-mesh, bands at 15 k-points): 20 to 22 s each on 4 vCPUs (AMD EPYC).", "Together these used 24 vCPU-minutes."]}}